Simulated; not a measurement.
{"formula": "FeP4O12", "space_group": "C2/c", "property": "refractive index and optical absorption", "method": {"name": "r²SCAN+U by independent particles, moved to HSE06's gap, without excitons, local fields, phonons or spin–orbit coupling", "program": "dft"}, "notes": ["Those differ slightly, which adds to the error of any difference between the runs, and can by itself fail a check.", "HSE06 can hold up moments and open a false gap in a compound that is really a metal, as many with one d electron or a mixed valence are.", "The remaining notes are on the crystal's structure and ground state.", "In our tests on oxides, the gap in r²SCAN with a U missed measured ones by 0.5 eV on average, and was about as often too wide as too narrow.", "r²SCAN+U can choose the wrong magnetic order, or give one to a crystal that really has none."], "caution": "Some of these results are doubtful; see the notes after them.", "structure": {"cell": {"a": 8.321, "b": 11.791, "c": 9.202, "beta": 95.61}, "sites": [["Fe", "4e", 0, 0.1115, 0.25], ["P", "8f", 0.0466, 0.3399, 0.4688], ["P", "8f", 0.2422, 0.0435, 0.9975], ["O", "8f", 0.0789, 0.3109, 0.6249], ["O", "8f", 0.0876, 0.2481, 0.3648], ["O", "8f", 0.1296, 0.0054, 0.3785], ["O", "8f", 0.1348, 0.3777, 0.0789], ["O", "8f", 0.1429, 0.4497, 0.4222], ["O", "8f", 0.1727, 0.1095, 0.1138]], "relaxed_in": "r²SCAN+U (U = 2.5 eV on Fe)", "starting_structure": "a calculated one from the Alexandria database"}, "values": {"refractive_index_at_589_nm": null, "onset_of_direct_absorption_at_1_per_μm_eV": null}, "ground_state": {"method": "r²SCAN+U", "program": "dft", "energy_above_hull_meV_per_atom": 104, "magnetic_order": "antiferromagnetic"}, "notes_on_the_results": {"notes": ["The unshifted direct gap is under 0.15 eV. The dipoles grow as one over that gap, and a shift doesn't shrink them, so the absorption near the edge can be far too high. So none of the figures in these notes is given as a value.", "Optical spectrum by independent particles, in the DFT code with r²SCAN+U, without excitons, local fields, phonons or spin–orbit coupling. Every transition is moved up by 0.19 eV, which makes the least direct gap 0.34 eV, as in HSE06. That is also its band gap.", "The transition across r²SCAN+U's least direct gap is weak: its Kane energy 2|p|²/m is 0.30 eV, as a mean over polarisations. That is summed over the 2 transitions within about 0.03 eV of the lowest. No transition at that point up to 3.0 eV higher has a mean Kane energy of 1 eV. But absorption is strong just above that gap, from transitions at other k-points, so this one doesn't describe the edge, which is given no Kane energy.", "Averaged over polarisations, absorption reaches 1 per μm (10⁴ cm⁻¹) at 0.34 eV, which is at the band gap of 0.34 eV, and 10 per μm at 0.37 eV. At 589 nm (2.10 eV) it is 1.7 per μm.", "Some polarisation reaches 1 per μm at 0.34 eV, and at 0.93 eV all of them do, a spread of 0.59 eV. The first polarisation lies nearly perpendicular to the ab plane and the last along b, 90° apart.", "Up to 7 eV, the mean ε₂ has peaks of 26 at 0.4 eV and 1.1 at 3.9 eV.", "With the ions held, the mean permittivity is 15.47 in the static limit, for a long-wave index of 3.93 and a birefringence of 4.517. At 589 nm the mean refractive index is 1.48 (1.10 at 17° from c, 1.64 at 11° from a and 1.65 along b), with a birefringence of 0.549. That photon's energy lies above the direct gap, so the index there is the real part of a complex one, and can change fast with the wavelength. The mean index rises by 0.2104 from 656 to 486 nm, for an Abbe number of 2.3, which doesn't count, since the crystal absorbs at or near those wavelengths.", "Sunlight (AM1.5G) offers 68.0 mA/cm² above the band gap of 0.34 eV, of which a film 500 nm thick on a mirror, with no reflection at its front, absorbs 64.5. With only the radiative loss of a perfect absorber with that gap, the film's efficiency would be 6.5%.", "The shift exceeds the gap that it corrects, so the strength of the absorption near the edge is uncertain. In a magnet one shift for all transitions is crude, and those within an ion's own shell, which colour many such crystals, are missing."], "on_the_method": {"known_error": "Our tests don't cover a spectrum that fails its checks."}}, "run_times": {"this_property": ["HSE06 single point with band energies, 2 runs (68 atoms, 8 k-points, spin-polarised): 1.7 min (bands at 4 k-points) and 2.4 min (bands at 5 k-points) on 32 vCPUs (AMD EPYC).", "PBEsol+U single point, 2 runs (68 atoms, 4 k-points, spin-polarised): 24 s each on 4 vCPUs (AMD EPYC).", "PBEsol+U search for the lowest filling of the orbitals (68 atoms, 4 k-points, spin-polarised, light settings): 1.8 min on 4 vCPUs (AMD EPYC).", "HSE06 single point with band energies (68 atoms, 8 k-points, bands at 4 k-points, spin-polarised): 27 min on 32 vCPUs (AMD EPYC).", "r²SCAN+U single point with independent-particle optics, 2 runs (68 atoms, 48 k-points, spin-polarised): 2.1 min (1 k-point for the optics, 97 empty bands) and 2.0 h (215 empty bands) on 16 vCPUs (AMD EPYC).", "Together these used 49 vCPU-hours."]}}